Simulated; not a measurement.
{"formula": "Mg6GaO8", "space_group": "Fm-3m", "property": "magnetic ground state among collinear orders", "method": {"name": "r²SCAN", "program": "dft", "known_error": "On oxides and halides that come out as metals without a U in our tests, it told rightly whether a magnet has a net moment or is an antiferromagnet in 25 of 44, and gave moments to 32 of 38 that have no magnetic order. Its competing phases and elements may have used one too. Put on one zero, their energies agreed within 0.13 meV per atom in nine of ten, but about one magnetic run in fifty ended in another state."}, "notes": ["The moments are spins alone, and a site's is that within a sphere whose radius is about 0.4 of its atom's shortest bond.", "A label such as O2 counts that element's sites, in the structure's order.", "Without a U, r²SCAN can turn an insulating oxide or halide with moments into a metal.", "r²SCAN can give a metal moments that are too large, or that the real one lacks, and can choose the wrong order."], "caution": "Some of these results are doubtful; see the notes after them.", "structure": {"cell": {"a": 8.4}, "sites": [["Mg", "24d", 0, 0.25, 0.25], ["Ga", "4a", 0, 0, 0], ["O", "8c", 0.25, 0.25, 0.25], ["O", "24e", 0.2342, 0, 0]], "relaxed_in": "r²SCAN", "starting_structure": "a calculated one from the Alexandria database"}, "values": {"magnetic_order": "ferromagnetic", "kind_of_order_is_decided_in_this_method": true, "net_moment_μB_per_formula_unit": 1.0, "magnetisation_T": 0.079, "site_moments_μB": {"O2": 0.16}, "spin_polarisation_at_fermi_level_percent": -100, "whole_band_gap_of_the_insulating_spin_eV": 5.7, "list_of_orders": [{"order": "parallel spins", "energy_meV_per_magnetic_atom": 0}, {"order": "no moments", "energy_meV_per_magnetic_atom": 20}]}, "ground_state": {"method": "r²SCAN", "program": "dft", "energy_above_hull_meV_per_atom": 106}, "notes_on_the_results": {"notes": ["By their coarse meshes of k-points, the list's energies can be several meV off.", "The polarisation is averaged over about 0.1 eV, and is negative since it favours the minority spin.", "This is the lowest state found from 12 collinear starts. The list's distances and energies, per magnetic atom, are from rougher runs with fewer k-points, on the structure relaxed from parallel spins. With the full k-points, and relaxed only where that promised a gain, the best other state lies 20 meV per magnetic atom higher. The atoms that count as magnetic here are 3/4 of the O.", "The ground state's Fermi level lies about 0.3 eV below a gap of about 5.1 eV, with 1 hole between them for every 15 atoms. It is a half-metal, with its gap in the majority spin."]}}